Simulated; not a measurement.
{"material": "amorphous Al₀.₅Hf₀.₅O₁.₅N₀.₁₇ on Si", "family": "amorphous insulators on silicon, germanium and other cubic channels", "design": {"channel": "Si", "host": "Hf", "guest": "Al", "share": 0.5, "nitrogen": 0.1}, "what": "one periodic stack of amorphous Al₀.₅Hf₀.₅O₁.₅N₀.₁₇ and Si(001), with two interfaces", "formula": "Al23Hf23N9O83Si88", "method": "A stack is periodic, with two abrupt interfaces on Si(001), and has no native oxide, interlayer, hydrogen or fixed charge. The insulator has just enough extra anions to take the electrons of the faces' cut bonds. The insulator was melted and quenched between the faces by the learned potential PET-MAD, with every mass set to 25 u, under restraints that keep the channel whole, its back bonds free of anions, the anions apart and the film unpolarised. Then r²SCAN relaxed it for up to about eight steps at one k-point, with the channel's inner planes held, and lined up the two sides by the potentials at their atoms. The insulator's edges are medians over 6 cells of the glass alone, which PET-MAD quenched and r²SCAN relaxed. They are from PBE0 with 1/ε∞ of exact exchange, in one snapshot of PET-MAD's zero-point and 300 K vibrations. The channel's edges are HSE06's at r²SCAN's lattice, with the valence edge raised as spin–orbit coupling raises r²SCAN's. The code is our DFT code, but for the channel's lattice and spin–orbit shift and the glass's ε∞, which are VASP's.", "check_against_measurements": {"summary": "This method failed its check, against internal photoemission from one group on 12 channels and photoemission from seven groups on silicon. Between channels, a change in the insulator's conduction edge over the channel's valence edge was 0.68 eV off (root mean square), where 0.5 was allowed and predicting no change gives 0.70. A change of insulator was 0.69 eV off for electrons, against 0.64, and 0.87 for holes, against 0.92. Without silica, both were about twice as far off as predicting no change. Against internal photoemission, the conduction edges of insulators other than silica lay 0.5 eV too low on silicon, on average, and 0.5 eV too high on germanium. Barriers for holes were 0.7 eV too high on average, and Al₂O₃'s and HfO₂'s on silicon 0.9 to 2.3 eV too high. Nine of the alloy channels weren't compared, SiGe among them. The channel's gap, which the barrier for electrons subtracts, is unchecked, as are the density, the permittivity and the bonds.", "properties": {}}, "caveats": ["The potential feels no long-range field, and it sets where the ions near the interface end up, and so the interface's dipole. Melting eight pairs again in r²SCAN moved their mean barriers by up to 0.7 eV, and the standard errors leave that out.", "A stack has a gap if r²SCAN gives it over 0.3 eV at its one k-point. The others are averaged in, and the mean is unsound if they are the majority.", "By our own rule, a cell is partly crystallised if its cations' strongest Bragg peak is over half a perfect crystal's. Glassy ones have 0.15 to 0.4 of it, and some lie between.", "The hybrid's gaps of these glasses can miss those of real films by about 2 eV either way. Silica's is 9.9 eV against a measured 8.9 (Afanas'ev and Stesmans, 2000)."], "against_photoemission": "This very pair wasn't compared. In the check's Al₂Hf₂O₇ on Si, the insulator's conduction edge over the channel's valence edge is 0.76 eV below one group's measured value, and the barrier for holes is 1.77 eV above one group's measured value. Nitrogen moves the valence edge, and this design may miss by another amount.", "this_stack": {"electron_barrier_ev": 1.428, "hole_barrier_ev": 3.207, "r2scan_gap_at_one_k_point_ev": 1.196}, "mean_of_all_stacks": {"electron_barrier_ev": 1.439, "hole_barrier_ev": 3.192, "percent_with_a_gap": 100.0}, "partly_crystallised": false, "strongest_bragg_peak_of_the_cations": 0.258, "mean_atom_of_the_channel_faces": {"bonds_to_insulator_anions": 2.0, "bonds_to_insulator_cations": 0.125, "bonds_along_the_face": 0.0, "share_with_under_four_bonds": 0.0}, "largest_force_left_ev_angstrom": 0.064, "quench_ps": 13.8, "structure_from_learned_potential": {"lattice_angstrom": [[10.88, 0.0, 0.0], [0.0, 10.88, 0.0], [0.0, 0.0, 30.564]], "sites_fractional": [["Si", 0.0255, 0.9973, 0.4426], ["Si", 0.2328, 0.209, 0.4414], ["Si", 0.024, 0.5183, 0.4416], ["Si", 0.2245, 0.7313, 0.4418], ["Si", 0.5236, 0.0434, 0.4567], ["Si", 0.7492, 0.2131, 0.4422], ["Si", 0.5194, 0.5038, 0.4477], ["Si", 0.7223, 0.7186, 0.4452], ["Si", 0.1215, 0.3611, 0.4015], ["Si", 0.3887, 0.1216, 0.3995], ["Si", 0.1246, 0.8644, 0.3945], ["Si", 0.3765, 0.6171, 0.4039], ["Si", 0.6297, 0.3638, 0.4026], ["Si", 0.8813, 0.1068, 0.3977], ["Si", 0.6146, 0.8788, 0.4086], ["Si", 0.8712, 0.6202, 0.3995], ["Si", 0.995, 0.2463, 0.3552], ["Si", 0.2545, 0.9991, 0.3556], ["Si", 0.9926, 0.7452, 0.3538], ["Si", 0.2494, 0.4943, 0.3579], ["Si", 0.5016, 0.2527, 0.3553], ["Si", 0.7445, 0.9878, 0.3574], ["Si", 0.4973, 0.7505, 0.3592], ["Si", 0.7472, 0.493, 0.3563], ["Si", 0.125, 0.125, 0.3115], ["Si", 0.375, 0.375, 0.3115], ["Si", 0.125, 0.625, 0.3115], ["Si", 0.375, 0.875, 0.3115], ["Si", 0.625, 0.125, 0.3115], ["Si", 0.875, 0.375, 0.3115], ["Si", 0.625, 0.625, 0.3115], ["Si", 0.875, 0.875, 0.3115], ["Si", 0.0, 0.0, 0.267], ["Si", 0.25, 0.25, 0.267], ["Si", 0.0, 0.5, 0.267], ["Si", 0.25, 0.75, 0.267], ["Si", 0.5, 0.0, 0.267], ["Si", 0.75, 0.25, 0.267], ["Si", 0.5, 0.5, 0.267], ["Si", 0.75, 0.75, 0.267], ["Si", 0.125, 0.375, 0.2225], ["Si", 0.375, 0.125, 0.2225], ["Si", 0.125, 0.875, 0.2225], ["Si", 0.375, 0.625, 0.2225], ["Si", 0.625, 0.375, 0.2225], ["Si", 0.875, 0.125, 0.2225], ["Si", 0.625, 0.875, 0.2225], ["Si", 0.875, 0.625, 0.2225], ["Si", 0.0, 0.25, 0.178], ["Si", 0.25, 0.0, 0.178], ["Si", 0.0, 0.75, 0.178], ["Si", 0.25, 0.5, 0.178], ["Si", 0.5, 0.25, 0.178], ["Si", 0.75, 0.0, 0.178], ["Si", 0.5, 0.75, 0.178], ["Si", 0.75, 0.5, 0.178], ["Si", 0.125, 0.125, 0.1335], ["Si", 0.375, 0.375, 0.1335], ["Si", 0.125, 0.625, 0.1335], ["Si", 0.375, 0.875, 0.1335], ["Si", 0.625, 0.125, 0.1335], ["Si", 0.875, 0.375, 0.1335], ["Si", 0.625, 0.625, 0.1335], ["Si", 0.875, 0.875, 0.1335], ["Si", 0.9977, 0.0054, 0.0899], ["Si", 0.2474, 0.2545, 0.0879], ["Si", 0.0001, 0.5023, 0.088], ["Si", 0.247, 0.7529, 0.0904], ["Si", 0.4975, 0.0063, 0.0875], ["Si", 0.7456, 0.2567, 0.0875], ["Si", 0.5009, 0.5029, 0.088], ["Si", 0.7433, 0.7557, 0.0869], ["Si", 0.1294, 0.3837, 0.0417], ["Si", 0.3743, 0.1347, 0.0426], ["Si", 0.1307, 0.8868, 0.0473], ["Si", 0.3729, 0.6326, 0.0462], ["Si", 0.626, 0.3851, 0.0401], ["Si", 0.8827, 0.1396, 0.0451], ["Si", 0.6188, 0.8863, 0.0399], ["Si", 0.8741, 0.6299, 0.0447], ["Si", 0.9879, 0.2787, 0.997], ["Si", 0.2554, 0.0021, 0.9986], ["Si", 0.9876, 0.779, 0.0068], ["Si", 0.2754, 0.4939, 0.9988], ["Si", 0.4757, 0.2816, 0.9977], ["Si", 0.7782, 0.9984, 0.0028], ["Si", 0.4536, 0.7877, 0.0011], ["Si", 0.773, 0.4942, 0.9966], ["O", 0.5294, 0.0634, 0.7656], ["Al", 0.7705, 0.3757, 0.5858], ["O", 0.1223, 0.6259, 0.4553], ["Al", 0.5045, 0.7607, 0.6642], ["O", 0.0321, 0.8886, 0.5844], ["Al", 0.5838, 0.8136, 0.9156], ["O", 0.882, 0.7305, 0.6226], ["Hf", 0.2271, 0.5534, 0.6634], ["O", 0.8015, 0.2781, 0.6335], ["O", 0.1999, 0.9106, 0.8215], ["O", 0.7874, 0.9535, 0.7411], ["Al", 0.9898, 0.2368, 0.8115], ["Hf", 0.786, 0.6075, 0.6543], ["N", 0.656, 0.1194, 0.4745], ["Al", 0.3463, 0.3727, 0.5199], ["Hf", 0.7471, 0.3316, 0.8389], ["Al", 0.5627, 0.4584, 0.6584], ["O", 0.7689, 0.5101, 0.8555], ["O", 0.024, 0.256, 0.944], ["Hf", 0.1534, 0.8494, 0.7153], ["O", 0.0466, 0.7758, 0.7664], ["O", 0.6692, 0.4446, 0.7071], ["Hf", 0.9984, 0.312, 0.6351], ["O", 0.7246, 0.1933, 0.7098], ["Hf", 0.6365, 0.1258, 0.9118], ["Hf", 0.0891, 0.5201, 0.5636], ["N", 0.8867, 0.8912, 0.9937], ["Hf", 0.1703, 0.0143, 0.6081], ["Al", 0.6932, 0.5771, 0.7443], ["O", 0.1682, 0.4044, 0.6235], ["O", 0.0619, 0.701, 0.6849], ["O", 0.3345, 0.5081, 0.7522], ["Al", 0.6881, 0.11, 0.5341], ["N", 0.9527, 0.3863, 0.5743], ["O", 0.1743, 0.8676, 0.648], ["O", 0.0562, 0.1491, 0.6173], ["N", 0.5449, 0.6041, 0.7714], ["O", 0.8632, 0.2742, 0.4691], ["O", 0.0306, 0.7583, 0.953], ["O", 0.2797, 0.3672, 0.8133], ["Al", 0.114, 0.6421, 0.9231], ["O", 0.3562, 0.6884, 0.6818], ["Hf", 0.0339, 0.9727, 0.8361], ["O", 0.8353, 0.267, 0.7845], ["O", 0.1009, 0.562, 0.7939], ["O", 0.2385, 0.5742, 0.9541], ["O", 0.4661, 0.443, 0.4915], ["O", 0.4808, 0.8662, 0.8067], ["Al", 0.8522, 0.5925, 0.515], ["Al", 0.2719, 0.9738, 0.4955], ["O", 0.1275, 0.4957, 0.7149], ["O", 0.34, 0.0968, 0.617], ["Hf", 0.9056, 0.8917, 0.9268], ["O", 0.9264, 0.8246, 0.86], ["Al", 0.1236, 0.1546, 0.9143], ["O", 0.5045, 0.2283, 0.9444], ["O", 0.5291, 0.8233, 0.7169], ["O", 0.9268, 0.3157, 0.8576], ["Al", 0.6437, 0.9634, 0.6028], ["O", 0.2524, 0.8199, 0.4832], ["O", 0.5671, 0.086, 0.5739], ["Hf", 0.9841, 0.612, 0.7393], ["O", 0.5931, 0.6267, 0.666], ["O", 0.7931, 0.7341, 0.4945], ["O", 0.3734, 0.6364, 0.8281], ["O", 0.3529, 0.8913, 0.9862], ["Hf", 0.3477, 0.9879, 0.7855], ["O", 0.2335, 0.4789, 0.5332], ["O", 0.1584, 0.0726, 0.4601], ["O", 0.2756, 0.2669, 0.4862], ["N", 0.4278, 0.0312, 0.4997], ["Al", 0.4044, 0.6595, 0.7391], ["O", 0.7529, 0.5367, 0.9459], ["N", 0.8778, 0.3821, 0.9868], ["O", 0.1099, 0.1586, 0.8512], ["Al", 0.3816, 0.3308, 0.9207], ["O", 0.2644, 0.9939, 0.7259], ["Hf", 0.6265, 0.9014, 0.7623], ["O", 0.6224, 0.6119, 0.4583], ["O", 0.7231, 0.0414, 0.6463], ["O", 0.9891, 0.0808, 0.7871], ["Al", 0.6719, 0.1993, 0.655], ["O", 0.4051, 0.1253, 0.8366], ["Hf", 0.3439, 0.2798, 0.6346], ["Hf", 0.1945, 0.7117, 0.8167], ["Al", 0.1851, 0.4366, 0.7686], ["Al", 0.8728, 0.3496, 0.5179], ["O", 0.2474, 0.1471, 0.7826], ["Al", 0.53, 0.7166, 0.8183], ["Hf", 0.9062, 0.8534, 0.5396], ["O", 0.6659, 0.1396, 0.846], ["O", 0.3924, 0.4613, 0.6523], ["Hf", 0.8842, 0.4108, 0.9189], ["O", 0.9637, 0.4842, 0.4907], ["O", 0.4844, 0.7282, 0.9521], ["O", 0.2415, 0.0232, 0.5486], ["O", 0.7687, 0.0456, 0.9493], ["O", 0.2644, 0.2457, 0.8975], ["O", 0.9086, 0.4739, 0.6766], ["O", 0.8361, 0.5056, 0.7645], ["Al", 0.0462, 0.7651, 0.6276], ["O", 0.3807, 0.2735, 0.5654], ["O", 0.7279, 0.2958, 0.9037], ["Hf", 0.8273, 0.3457, 0.7249], ["O", 0.2336, 0.2372, 0.6856], ["O", 0.2915, 0.7682, 0.7595], ["O", 0.7638, 0.2455, 0.5484], ["O", 0.9614, 0.2236, 0.699], ["O", 0.4212, 0.4494, 0.8825], ["O", 0.9999, 0.5429, 0.9078], ["Hf", 0.3839, 0.6294, 0.8993], ["Hf", 0.1349, 0.1505, 0.7304], ["N", 0.3736, 0.3882, 0.977], ["O", 0.7571, 0.9607, 0.5569], ["Hf", 0.8546, 0.0563, 0.6977], ["O", 0.0077, 0.024, 0.9003], ["O", 0.7015, 0.7695, 0.8061], ["O", 0.5353, 0.284, 0.6494], ["O", 0.9695, 0.6691, 0.5439], ["O", 0.6829, 0.4795, 0.6169], ["O", 0.7635, 0.4725, 0.5334], ["O", 0.9687, 0.9402, 0.4883], ["O", 0.0794, 0.3082, 0.769], ["O", 0.1926, 0.0651, 0.957], ["O", 0.1446, 0.6393, 0.6105], ["Hf", 0.4366, 0.4627, 0.8086], ["Al", 0.542, 0.1645, 0.8103], ["O", 0.7984, 0.679, 0.7151], ["Hf", 0.7637, 0.6909, 0.8617], ["N", 0.566, 0.6915, 0.8749], ["Al", 0.2636, 0.2156, 0.8376], ["O", 0.5507, 0.8485, 0.6207], ["O", 0.7469, 0.7996, 0.9169], ["N", 0.217, 0.7042, 0.8826], ["Al", 0.4028, 0.1044, 0.5578], ["O", 0.5668, 0.3279, 0.8056], ["O", 0.0329, 0.9948, 0.7039], ["O", 0.5517, 0.9675, 0.9111]]}, "structure_after_r2scan": {"lattice_angstrom": [[10.88, 0.0, 0.0], [0.0, 10.88, 0.0], [0.0, 0.0, 30.564]], "sites_fractional": [["Si", 0.0261, 0.9979, 0.4417], ["Si", 0.2316, 0.2121, 0.4413], ["Si", 0.025, 0.5188, 0.4426], ["Si", 0.2255, 0.731, 0.4418], ["Si", 0.5226, 0.043, 0.4563], ["Si", 0.7499, 0.2133, 0.4425], ["Si", 0.5193, 0.5024, 0.448], ["Si", 0.7214, 0.7165, 0.4448], ["Si", 0.1196, 0.3615, 0.4015], ["Si", 0.3885, 0.1238, 0.4], ["Si", 0.1254, 0.8636, 0.3945], ["Si", 0.3772, 0.6165, 0.4043], ["Si", 0.6301, 0.3633, 0.4032], ["Si", 0.8808, 0.1074, 0.3975], ["Si", 0.6149, 0.8778, 0.4092], ["Si", 0.8721, 0.6193, 0.4], ["Si", 0.9947, 0.246, 0.3549], ["Si", 0.2548, 0.9999, 0.3556], ["Si", 0.9927, 0.7451, 0.3538], ["Si", 0.2492, 0.4949, 0.3579], ["Si", 0.5021, 0.2531, 0.3551], ["Si", 0.7441, 0.9875, 0.3572], ["Si", 0.4977, 0.7496, 0.3591], ["Si", 0.7469, 0.4927, 0.3563], ["Si", 0.125, 0.125, 0.3115], ["Si", 0.375, 0.375, 0.3115], ["Si", 0.125, 0.625, 0.3115], ["Si", 0.375, 0.875, 0.3115], ["Si", 0.625, 0.125, 0.3115], ["Si", 0.875, 0.375, 0.3115], ["Si", 0.625, 0.625, 0.3115], ["Si", 0.875, 0.875, 0.3115], ["Si", 0.0, 0.0, 0.267], ["Si", 0.25, 0.25, 0.267], ["Si", 0.0, 0.5, 0.267], ["Si", 0.25, 0.75, 0.267], ["Si", 0.5, 0.0, 0.267], ["Si", 0.75, 0.25, 0.267], ["Si", 0.5, 0.5, 0.267], ["Si", 0.75, 0.75, 0.267], ["Si", 0.125, 0.375, 0.2225], ["Si", 0.375, 0.125, 0.2225], ["Si", 0.125, 0.875, 0.2225], ["Si", 0.375, 0.625, 0.2225], ["Si", 0.625, 0.375, 0.2225], ["Si", 0.875, 0.125, 0.2225], ["Si", 0.625, 0.875, 0.2225], ["Si", 0.875, 0.625, 0.2225], ["Si", 0.0, 0.25, 0.178], ["Si", 0.25, 0.0, 0.178], ["Si", 0.0, 0.75, 0.178], ["Si", 0.25, 0.5, 0.178], ["Si", 0.5, 0.25, 0.178], ["Si", 0.75, 0.0, 0.178], ["Si", 0.5, 0.75, 0.178], ["Si", 0.75, 0.5, 0.178], ["Si", 0.125, 0.125, 0.1335], ["Si", 0.375, 0.375, 0.1335], ["Si", 0.125, 0.625, 0.1335], ["Si", 0.375, 0.875, 0.1335], ["Si", 0.625, 0.125, 0.1335], ["Si", 0.875, 0.375, 0.1335], ["Si", 0.625, 0.625, 0.1335], ["Si", 0.875, 0.875, 0.1335], ["Si", 0.998, 0.004, 0.09], ["Si", 0.2482, 0.2542, 0.0883], ["Si", 0.0002, 0.5008, 0.0886], ["Si", 0.2475, 0.7525, 0.0908], ["Si", 0.4979, 0.0047, 0.088], ["Si", 0.7469, 0.256, 0.0878], ["Si", 0.5013, 0.5014, 0.0884], ["Si", 0.7445, 0.7548, 0.0874], ["Si", 0.1292, 0.3823, 0.0421], ["Si", 0.3744, 0.1329, 0.0435], ["Si", 0.1309, 0.885, 0.0476], ["Si", 0.3726, 0.6303, 0.0468], ["Si", 0.6264, 0.3836, 0.0403], ["Si", 0.8832, 0.1382, 0.0454], ["Si", 0.6192, 0.8838, 0.0403], ["Si", 0.8743, 0.6278, 0.0453], ["Si", 0.988, 0.2772, 0.9979], ["Si", 0.2565, 0.0003, 0.9999], ["Si", 0.9873, 0.7767, 0.0081], ["Si", 0.2741, 0.493, 0.9995], ["Si", 0.4741, 0.2801, 0.9992], ["Si", 0.7793, 0.9955, 0.004], ["Si", 0.4539, 0.7849, 0.0024], ["Si", 0.7742, 0.4923, 0.9977], ["O", 0.527, 0.0606, 0.767], ["Al", 0.7673, 0.3742, 0.5862], ["O", 0.1233, 0.6261, 0.4567], ["Al", 0.5025, 0.758, 0.6646], ["O", 0.0289, 0.8867, 0.5841], ["Al", 0.5821, 0.8115, 0.9171], ["O", 0.8803, 0.7288, 0.6251], ["Hf", 0.2226, 0.5517, 0.6636], ["O", 0.7991, 0.2761, 0.6339], ["O", 0.1967, 0.9072, 0.8221], ["O", 0.7824, 0.9512, 0.7403], ["Al", 0.9843, 0.2344, 0.8121], ["Hf", 0.7831, 0.6036, 0.655], ["N", 0.6546, 0.1204, 0.4742], ["Al", 0.3447, 0.3733, 0.5201], ["Hf", 0.7423, 0.3285, 0.8406], ["Al", 0.5591, 0.4552, 0.6592], ["O", 0.7625, 0.5077, 0.8557], ["O", 0.0244, 0.2533, 0.9452], ["Hf", 0.15, 0.8468, 0.716], ["O", 0.0431, 0.7726, 0.7669], ["O", 0.6658, 0.44, 0.7078], ["Hf", 0.9959, 0.3105, 0.6356], ["O", 0.7226, 0.1899, 0.7096], ["Hf", 0.6353, 0.1234, 0.914], ["Hf", 0.0858, 0.5199, 0.5631], ["N", 0.8857, 0.8871, 0.9947], ["Hf", 0.1672, 0.0124, 0.6073], ["Al", 0.6901, 0.5731, 0.7445], ["O", 0.1653, 0.4021, 0.6242], ["O", 0.0621, 0.6969, 0.6854], ["O", 0.3318, 0.5038, 0.753], ["Al", 0.685, 0.1098, 0.5337], ["N", 0.9503, 0.3858, 0.5755], ["O", 0.1679, 0.8679, 0.6486], ["O", 0.054, 0.1466, 0.6185], ["N", 0.5419, 0.6014, 0.7721], ["O", 0.8622, 0.2752, 0.4701], ["O", 0.0288, 0.7532, 0.9545], ["O", 0.2761, 0.3648, 0.814], ["Al", 0.1117, 0.6388, 0.9237], ["O", 0.3537, 0.6855, 0.6819], ["Hf", 0.0315, 0.9706, 0.8374], ["O", 0.8296, 0.2651, 0.7854], ["O", 0.0989, 0.5585, 0.7943], ["O", 0.2371, 0.5707, 0.9542], ["O", 0.4655, 0.4425, 0.4921], ["O", 0.4758, 0.8625, 0.8069], ["Al", 0.8493, 0.5928, 0.5153], ["Al", 0.2709, 0.9749, 0.4948], ["O", 0.1255, 0.4911, 0.7152], ["O", 0.3369, 0.0943, 0.6167], ["Hf", 0.9042, 0.8872, 0.928], ["O", 0.9242, 0.821, 0.8607], ["Al", 0.1234, 0.1508, 0.9154], ["O", 0.503, 0.2257, 0.9462], ["O", 0.5268, 0.8214, 0.717], ["O", 0.9221, 0.3106, 0.8586], ["Al", 0.6413, 0.9607, 0.602], ["O", 0.2519, 0.8209, 0.4831], ["O", 0.5639, 0.0837, 0.5736], ["Hf", 0.9825, 0.6088, 0.7397], ["O", 0.5894, 0.6227, 0.6679], ["O", 0.7918, 0.735, 0.4944], ["O", 0.3712, 0.6334, 0.8296], ["O", 0.3539, 0.8891, 0.9878], ["Hf", 0.3444, 0.9868, 0.7866], ["O", 0.2343, 0.4804, 0.5353], ["O", 0.1569, 0.0758, 0.4596], ["O", 0.2692, 0.2709, 0.4867], ["N", 0.4258, 0.0337, 0.4994], ["Al", 0.4009, 0.6545, 0.7392], ["O", 0.7543, 0.5349, 0.9469], ["N", 0.8792, 0.3813, 0.9877], ["O", 0.1071, 0.1563, 0.8525], ["Al", 0.3792, 0.3287, 0.9221], ["O", 0.2609, 0.9908, 0.7272], ["Hf", 0.6229, 0.8985, 0.7627], ["O", 0.6229, 0.61, 0.4593], ["O", 0.7199, 0.0386, 0.6457], ["O", 0.9823, 0.0785, 0.7893], ["Al", 0.6695, 0.1966, 0.6549], ["O", 0.4002, 0.1221, 0.8373], ["Hf", 0.3411, 0.2777, 0.6344], ["Hf", 0.1919, 0.7083, 0.8174], ["Al", 0.182, 0.4331, 0.7691], ["Al", 0.8709, 0.3496, 0.5189], ["O", 0.2417, 0.1447, 0.7835], ["Al", 0.5267, 0.7143, 0.8188], ["Hf", 0.9043, 0.8545, 0.5381], ["O", 0.6617, 0.1364, 0.8481], ["O", 0.3896, 0.4583, 0.653], ["Hf", 0.8833, 0.4081, 0.9198], ["O", 0.9656, 0.4851, 0.4926], ["O", 0.4823, 0.7257, 0.953], ["O", 0.237, 0.0231, 0.5479], ["O", 0.7694, 0.0426, 0.9504], ["O", 0.2627, 0.2436, 0.8984], ["O", 0.9072, 0.4709, 0.677], ["O", 0.8344, 0.5027, 0.7647], ["Al", 0.0433, 0.7641, 0.6276], ["O", 0.3775, 0.2727, 0.5656], ["O", 0.7261, 0.2937, 0.9054], ["Hf", 0.8249, 0.3419, 0.7256], ["O", 0.2316, 0.2333, 0.6861], ["O", 0.2878, 0.7619, 0.7598], ["O", 0.7606, 0.2449, 0.5489], ["O", 0.9587, 0.2203, 0.6996], ["O", 0.4178, 0.4473, 0.8838], ["O", 0.999, 0.5395, 0.9072], ["Hf", 0.382, 0.6274, 0.9002], ["Hf", 0.1318, 0.1479, 0.7306], ["N", 0.3717, 0.3854, 0.9787], ["O", 0.7555, 0.9603, 0.5565], ["Hf", 0.8507, 0.0527, 0.697], ["O", 0.0107, 0.0179, 0.9022], ["O", 0.698, 0.7678, 0.807], ["O", 0.5324, 0.2808, 0.65], ["O", 0.9644, 0.6699, 0.5451], ["O", 0.6798, 0.4764, 0.6178], ["O", 0.7621, 0.4723, 0.534], ["O", 0.9702, 0.9432, 0.4882], ["O", 0.0739, 0.3063, 0.7695], ["O", 0.1957, 0.0625, 0.9577], ["O", 0.1404, 0.6379, 0.6106], ["Hf", 0.4329, 0.4603, 0.8095], ["Al", 0.5389, 0.1608, 0.8119], ["O", 0.7954, 0.6746, 0.7153], ["Hf", 0.7592, 0.6883, 0.8627], ["N", 0.5633, 0.6907, 0.8757], ["Al", 0.2597, 0.2138, 0.8383], ["O", 0.5511, 0.8443, 0.6209], ["O", 0.7446, 0.7975, 0.9177], ["N", 0.2146, 0.7023, 0.8832], ["Al", 0.3995, 0.1035, 0.5573], ["O", 0.5618, 0.3243, 0.8076], ["O", 0.0287, 0.9917, 0.7059], ["O", 0.5511, 0.9656, 0.9129]]}, "definitions": "The barrier for holes is the channel's valence edge less the insulator's, and that for electrons is the insulator's conduction edge less the channel's. By our own rule, the glass's valence edge passes over one filled level for every 20 anions, which in oxides usually puts it 0.2 to 0.7 eV under the highest, and with nitrogen can put it further. Its conduction edge passes over up to as many empty levels that are spread over fewer than ten atoms.", "run_times": ["r²SCAN and HSE06 on the channel's crystal in our DFT code (8 atoms): 26 s on 16 vCPUs (Intel Xeon).", "melt, quench and vibrations of the glass with PET-MAD, 6 runs (112 atoms): 1,191 to 1,265 s each on 4 vCPUs (Intel Xeon).", "r²SCAN relaxation of the glass in our DFT code, 6 runs (112 atoms): 150 to 450 s each on 16 vCPUs (AMD EPYC).", "levels of the glass in our DFT code, once with HSE06 and twice with dielectric-dependent PBE0, 6 runs (112 atoms): 351 to 1,227 s each on 16 vCPUs (AMD EPYC, Intel Xeon).", "melt and quench of the insulator on the channel with PET-MAD, 10 runs (226 atoms): 551 to 1,450 s each on 16 vCPUs (AMD EPYC, Intel Xeon).", "r²SCAN relaxation of the stack in our DFT code, 10 runs (226 atoms): 124 to 373 s each on 16 vCPUs (AMD EPYC, Intel Xeon)."]}